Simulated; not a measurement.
{"material": "amorphous Hf₃₃Zr₃₁Ta₂₁Al₁₅ oxide", "family": "amorphous high-κ oxides", "design": {"base": "Hf", "second": "Ta", "second_percent": 21, "third": "Zr", "third_percent": 31, "fourth": "Al", "fourth_percent": 15, "nitrogen": 0}, "nominal_atomic_percent": {"Al": 4.95, "Hf": 10.89, "O": 67.0, "Ta": 6.93, "Zr": 10.23}, "method": "The learned potential PET-MAD-S 1.6 cooled 6 melts of about 101 atoms (starting temperature 4000 to 4400 K) at 88 to 97 K/ps, with its pressure corrected to DFT's, to 45% of their starting temperature, and then to 300 K in a few ps. r²SCAN+rVV10 then relaxed each glass's atoms and volume at 0 K. Springs kept the hot anions from pairing. So fast a quench leaves more disorder than a real glass has, and the composition may really crystallise or unmix. VASP then calculated the cells in r²SCAN+rVV10 at one k-point, without spin. A cell counts as relaxed if no force is over 0.15 eV/Å. A learned potential proposes how the ions follow a strain or a field, and directions in which it slides are pinned. That can leave one cell's modulus a fifth too high. The moduli are Voigt's averages, an upper bound. Neighbours are counted within 1.32 times the cation's usual distance to its three nearest anions, and their means are over the cations. The mean bond length averages each kind of bond's median. The formation energy is from the elements' crystals and molecules, whose runs had their own cutoff and k-meshes, with no correction. The electrons' responses are plain r²SCAN's. The spectrum is of independent electrons on a finer mesh, with the empty bands raised by HSE06's shift. Tauc's line is fitted where α is 30,000 to 200,000 per cm, and no gap is given where it ends well below the cells' lowest transitions. The index is at 633 nm, from ε∞ in a finite field, with that spectrum's dispersion.", "check_against_measurements": {"summary": "Against measurements on dense films and bulk glasses of oxides and oxynitrides, this method's mean error, and its root-mean-square error in a change, were: density 1% low and 5% (45 cases); Young's modulus 18% low and 21% (29 cases); index 1% high and 3% (34 cases); dielectric constant κ 3% low and 37% (76 cases); Tauc gap 13% low and 23% (31 cases, and 1 with no value). Over amorphous materials of all sorts, they were 1% high and 2% for 50 bond lengths, and 1% high and 13% for 53 coordination numbers. No formation energy or thermal conductivity was compared.", "properties": {"density": {"bar": "met", "least_change_taken_as_resolved": "12%"}, "Young's modulus": {"bar": "missed, with an error in a change of 21% (23% among films), against a bar of 11% and 64% for predicting no change", "least_change_taken_as_resolved": "26%"}, "refractive index": {"bar": "missed, with an error in a change of 4.1% among films, against a bar of 3.5% and 19% for predicting no change", "least_change_taken_as_resolved": "7%"}, "dielectric constant κ": {"bar": "missed, with an error in a change of 37% (45% among films), against a bar of 15% and 90% for predicting no change", "least_change_taken_as_resolved": "57%"}, "Tauc gap": {"bar": "missed, with an error in a change of 23%, against a bar of 9% and 39% for predicting no change", "least_change_taken_as_resolved": "26%"}, "mean bond length": {"bar": "missed, with an error in a change of 2.7% among films, against a bar of 2% and 22% for predicting no change", "least_change_taken_as_resolved": "4%"}, "mean coordination number": {"bar": "missed, with an error in a change of 13% (15% among films), against a bar of 10% and 69% for predicting no change", "least_change_taken_as_resolved": "17%"}}}, "known_limit": "In the comparison with measurements, five of nine films with much La or Zr had a calculated κ of 1.6 to 1.8 times the measured one, though two of LaLuO₃ had a third too little. So a rise in κ that comes from adding either may not be real.", "density_g_per_cm3": {"mean": 7.183, "standard_error": 0.064, "cells": 6}, "youngs_modulus_gpa": {"mean": 126.472, "standard_error": 6.613, "cells": 6}, "refractive_index": {"mean": 2.093, "standard_error": 0.012, "cells": 4}, "static_dielectric_constant": {"mean": 19.514, "standard_error": 0.547, "cells": 4}, "tauc_gap_ev": {"mean": 4.96, "standard_error": 0.062, "cells": 4}, "mean_coordination": {"mean": 6.035, "standard_error": 0.067, "cells": 6}, "mean_bond_length_angstrom": {"mean": 2.054, "standard_error": 0.003, "cells": 6}, "formation_energy_ev_per_atom": {"mean": -3.471, "standard_error": 0.005, "cells": 6}, "reuss_lower_bound_on_youngs_modulus_gpa": 106.725, "neighbours": {"Al": {"O": {"number": 4.733, "median_distance_angstrom": 1.812}}, "Hf": {"O": {"number": 6.348, "median_distance_angstrom": 2.098}}, "O": {"Al": {"number": 0.35, "median_distance_angstrom": 1.812}, "Hf": {"number": 1.032, "median_distance_angstrom": 2.098}, "Ta": {"number": 0.618, "median_distance_angstrom": 1.988}, "Zr": {"number": 0.973, "median_distance_angstrom": 2.135}}, "Ta": {"O": {"number": 5.976, "median_distance_angstrom": 1.988}}, "Zr": {"O": {"number": 6.371, "median_distance_angstrom": 2.135}}}, "spectrum": {"note": "Near and below the gap it includes the defect states that so fast a quench leaves.", "photon_energy_ev": [4.0, 4.5, 5.0, 5.5, 6.0, 6.5, 7.0, 7.5, 8.0], "epsilon_2": [0.0, 0.0, 0.042, 0.475, 1.53, 3.008, 4.254, 4.857, 5.059]}, "notes_on_the_results": {"remarks": ["HSE06's highest filled and lowest empty levels at Γ, which may be a defect's, lie 5.08, 5.00, 4.84, 4.72 eV apart in the cells. It puts the six levels on each side of the gap 1.11 eV further apart, on average, than r²SCAN does.", "Tauc's line is fitted to the cells' mean r²SCAN spectrum of independent electrons, raised by that much, where α is 30,000 to 200,000 cm⁻¹. α first reaches 10,000 cm⁻¹ at 5.15 eV and 100,000 cm⁻¹ at 5.75 eV.", "The cells' own indices are 2.090, 2.094, 2.121, 2.065, and those cells' mean density is 7.200 g/cm³."]}, "run_times": ["melt and quench on the learned potential PET-MAD-S 1.6 (with VASP's single points, to correct its pressure), 6 runs (100 to 103 atoms): 5,325 to 7,138 s each on 4 vCPUs (AMD EPYC, Intel Xeon).", "r²SCAN+rVV10 relaxation in VASP, 6 runs (100 to 103 atoms): 414 to 3,251 s each on 16 vCPUs (AMD EPYC, Intel Xeon).", "r²SCAN response to a field in VASP, 4 runs (100 to 103 atoms): 1,704 to 2,458 s each on 16 vCPUs (AMD EPYC).", "r²SCAN+rVV10 force constants in VASP, 4 runs (100 to 103 atoms): 710 to 834 s each on 16 vCPUs (AMD EPYC).", "r²SCAN+rVV10 elastic constants in VASP, 6 runs (100 to 103 atoms): 848 to 4,474 s each on 16 vCPUs (AMD EPYC, Intel Xeon).", "HSE06 levels in VASP, 4 runs (100 to 103 atoms): 150 to 376 s each on 16 vCPUs (AMD EPYC, Intel Xeon).", "r²SCAN optical spectrum in VASP, 4 runs (100 to 103 atoms): 553 to 1,447 s each on 16 vCPUs (AMD EPYC, Intel Xeon)."]}